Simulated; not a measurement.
{"formula": "Pb5Zr4TiO15", "space_group": "Cm", "property": "point defect", "of": {"defect": "F on O's site", "site": ["O", "4b", 0.1655, 0.2375, 0.3231]}, "method": {"name": "r²SCAN supercell at one k-point, searched from several starting structures in PBEsol, corrected for its size, and set against HSE06's band edges", "program": "VASP 6.6.1, with our DFT code for the band edges and the permittivity, and pydefect 0.10.1 for the correction", "known_error": "Twenty donors' levels were 0.15 eV from measured ones on average, but the seven deeper than 0.1 eV were 0.4 off and the worst 1.4; formation energies were 0.5 eV off for Schottky and Frenkel pairs, nearly all in halides, and a like calculation of neutral oxygen vacancies was 0.8 eV off."}, "notes": ["Only the nearest neighbours are listed, so longer bonds may be left out. In such a compound of Pb and Ti, HSE06's gap may be too wide as well as too narrow, and the levels' depths err with it. The edges' error also passes into the formation energies of charged states, and of those with a shallow or localised carrier.", "The remaining notes are on the crystal's structure and ground state.", "In a wide-gap oxide of Ti, V, Nb, Ta, Mo or W, the gap in r²SCAN is typically 0 to 15% below the measured edge of absorption, by our tests.", "With spin–orbit coupling a gap in r²SCAN is usually too narrow, so it needn't be nearer the real one than the gap without."], "caution": "Some of these results are doubtful; see the notes after them.", "structure": {"cell": {"a": 5.959, "b": 5.865, "c": 20.567, "beta": 90.74}, "sites": [["Pb", "2a", 0, 0, 0], ["Pb", "2a", 0.0004, 0, 0.204], ["Pb", "2a", -0.0019, 0, 0.7963], ["Pb", "2a", -0.0017, 0, 0.408], ["Pb", "2a", 0.9945, 0, 0.5936], ["Zr", "2a", 0.4425, 0, 0.704], ["Zr", "2a", 0.4457, 0, 0.315], ["Zr", "2a", 0.4443, 0, 0.9077], ["Zr", "2a", 0.4455, 0, 0.1115], ["Ti", "2a", 0.468, 0, 0.5099], ["O", "2a", 0.3956, 0, 0.6049], ["O", "2a", 0.4003, 0, 0.0126], ["O", "2a", 0.4, 0, 0.421], ["O", "2a", 0.3993, 0, 0.8088], ["O", "2a", 0.402, 0, 0.2165], ["O", "4b", 0.1554, 0.2525, 0.5147], ["O", "4b", 0.1613, 0.2368, 0.7122], ["O", "4b", 0.1637, 0.2364, 0.1196], ["O", "4b", 0.1655, 0.2375, 0.3231], ["O", "4b", 0.1624, 0.2363, 0.9157]], "relaxed_in": "r²SCAN", "starting_structure": "a calculated one from the Materials Project"}, "values": {"host_band_gap_eV": 3.99, "stable_charges": [1], "further_charges_may_be_stable": true, "transition_levels": [], "formation_energy_with_fermi_level_at_valence_band_top_eV": {"+1": -2.27}, "formation_energy_with_fermi_level_in_mid_gap_eV": -0.27, "growth_for_these_energies": {"favours_the_defect": "most", "chemical_potentials_from_elements_at_0_K_eV": {"F": -3.87, "O": -2.5}, "in_equilibrium_with": ["the phases into which the crystal would decompose, in its place", "elemental Pb", "solid PbO from the Materials Project", "solid Pb₂OF₂ from the Materials Project"]}}, "ground_state": {"method": "r²SCAN", "program": "our DFT code", "energy_above_hull_meV_per_atom": 34, "magnetic_order": "none"}, "notes_on_the_results": {"notes": ["Charges from +1 to −1 were calculated, in a supercell of 125 atoms whose images lie 9.3 Å apart. There, at one mean-value k-point, away from Γ, VASP relaxed twelve defect structures with PBEsol, and then, with r²SCAN, the best at each charge that the defect held. A relaxation stops, often at its first step in the second functional, once it is predicted to gain under 4 meV more in the first or 8 meV in the second, and that gain is counted. One that runs out of steps may have up to 50 meV left. The size correction (after Kumagai and Oba) uses a static permittivity of 22 to 62 by axis. Of three sites it is on the one that is lowest at a charge of +1, by 0.04 and 0.15 eV in PBEsol. Its other charges were started only there, and on another site its levels may differ. Of the ten sites that O has, only three were calculated.", "Aligned by the mean electrostatic potential, HSE06's valence-band top lies 0.44 eV below r²SCAN's, and its conduction-band bottom 0.24 eV above r²SCAN's, whose gap is 3.31 eV with the supercell's settings. These values leave out spin–orbit coupling, which narrows the ground state's gap by 0.20 eV. Unless it is said below, a deep level stays put while those edges move, so its depth changes by that edge's shift.", "It isn't known whether the defect can turn negative.", "At a charge of +1, it has 2 Zr at 2.14 to 2.29 Å, where O had 2 Zr at 2.03 to 2.18 Å and 1 Pb at 2.45 Å (of which 1 Pb is now 2.87 Å away). At a charge of 0 the defect has the localised electron. 83% of its orbital is on one Ti. The Ti's 6 bonds to O, of 1.82 to 2.39 Å, change by between −0.08 and +0.20 Å.", "These energies put the crystal 34 meV per atom above its competing phases of other formulas, so it is taken as level with them, which narrows the chemical potentials' range or fixes them.", "The following capture's numbers are only for information, and aren't settled, since the energy of one of its two charges isn't. At a charge of 0 the defect can capture a hole from the valence-band top, which frees 3.18 eV. The atoms then move, by 5.1 amu^½ Å in mass-weighted distance, and give 1.01 eV to phonons, so the emission peaks at 2.16 eV. Of that relaxation, 0.16 eV is the correction for the cell's size, mostly for the ions' polarisation beyond it. The motion and its forces are only those within the cell. By the forces that set off that motion, the phonons' mean energy is 64 meV, and so the Huang–Rhys factor is 16. That makes the band 0.60 eV wide at half its height in the cold, and 0.65 eV at 300 K. The two states' parabolas cross 1.2 eV up, which is the classical barrier to capture without light. Any error in HSE06's gap passes into these energies.", "At a charge of −1 the extra electrons spread widely from each of the search's usual starting structures that settled in PBEsol, whose conduction band lies too low. So four distorted starting structures were relaxed again at a k-point where that band lies 0.17 eV higher. The lowest structure that kept those electrons localised gave no such state back at the usual k-point, with its atoms held. A DX centre isn't ruled out.", "An electron traps itself beside it by 0.81 eV, and in the perfect crystal by 0.76 eV, so the defect hardly binds it, and the energy and levels at a charge of 0 aren't counted.", "These numbers aren't settled, and are only for information. With the Fermi level at the valence-band top, the formation energy came out at 0.91 eV at a charge of 0. A localised carrier's energy is from an orbital of the distorted cell without it, and moves with its band edge from r²SCAN to HSE06. Counted from the valence-band top, the runs put the level (+1/0) at 3.18 eV.", "F₂ and O₂ are taken as no richer than at 1000 K and 1 bar, and all else is at 0 K. With the Fermi level less than 2.27 eV above the valence-band top its energy is below zero, so it would form until it had pushed the Fermi level back."]}, "run_times": {"this_property": ["Our DFT code, r²SCAN single point (25 atoms, 32 k-points): 38 s on 4 vCPUs (Intel Xeon Platinum 8259CL).", "Our DFT code, HSE06 single point with band energies (25 atoms, 25 k-points, bands at 4 k-points): 3.2 min on 16 vCPUs (AMD EPYC).", "Our DFT code, r²SCAN single point with band energies (25 atoms, 50 k-points, bands at 4 k-points): 32 s on 4 vCPUs (Intel Xeon 6975P-C).", "Our DFT code, r²SCAN DFPT Γ-point phonons, permittivity and Born charges with their ground state (25 atoms, 32 k-points, further k-points of its own for the field's response): 6.8 min on 4 vCPUs (Intel Xeon 6975P-C).", "pydefect, finite-size charge corrections, 17 runs: 3 to 7 s each on 4 vCPUs, summing to 64 s.", "Its runs, timed or not, include those on the perfect crystal, and any on an element, but not those behind its hull of competing phases."]}}